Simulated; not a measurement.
{"formula": "MoFeNi", "space_group": "C2/m", "property": "electric field gradients and quadrupole couplings", "method": {"name": "r²SCAN", "program": "our DFT code", "known_error": "In our tests on 74 crystals, none a known magnet or with a U, 83 quadrupole couplings lay typically 10% from the measured ones, but small ones can be far off, and in four salts with nearly degenerate d orbitals Fe's Mössbauer splittings were mostly 1.6 to 3 times too large."}, "notes": ["The gradients are for atoms at rest. Vzz is the tensor's principal value of largest size. A coupling is the size of eQVzz/h, for the isotope's tabulated quadrupole moment Q (Stone, IAEA, INDC(NDS)-0833, 2021). A site's number counts its element's sites in the structure's order.", "The gradient at Ni is less sure than the known error says. In our repeats of gradients over 0.3 × 10²¹ V/m² that passed our other checks, our DFT code's and VASP's sizes differed by over a quarter at 17 of 48 sites of Ni and 12 of 44 of Ir, against 4% of all others.", "The gradients are those of the magnetic state, whose order, uneven filling of the orbitals or slight distortion can give a site a gradient or an asymmetry that the structure's symmetry forbids. Where it makes a site's atoms differ, the largest is given. An NQR line leaves out the hyperfine field of that order, which would split it.", "The remaining notes are on the crystal's structure and ground state.", "r²SCAN puts the magnetic metals Cr, Fe and Co too low in energy beside many of their compounds, so one that has been made can seem unstable, most of all where that element is among its competing phases.", "r²SCAN can give a metal moments that are too large, or that the real one lacks, and can choose the wrong order."], "caution": "Some of these results are doubtful; see the notes after them.", "structure": {"cell": {"a": 4.502, "b": 7.755, "c": 4.538, "beta": 108.82}, "sites": [["Mo", "2a", 0, 0, 0], ["Mo", "2d", 0, 0.5, 0.5], ["Fe", "4g", 0, 0.327, 0], ["Ni", "4h", 0, 0.1693, 0.5]], "relaxed_in": "r²SCAN", "starting_structure": "a calculated one from the Alexandria database"}, "values": {"sites": {"Mo1": {"Vzz_1e21_V_per_m2": 0.94, "asymmetry": 0.91, "Vzz_axis": "at 90° to its shortest bond (to Fe)", "isotope": "95Mo", "quadrupole_coupling_size_MHz": 0.501, "highest_NQR_line_MHz": 0.134}, "Mo2": {"Vzz_1e21_V_per_m2": -2.45, "asymmetry": 0.35, "Vzz_axis": "at 90° to its shortest bond (to Ni)", "isotope": "95Mo", "quadrupole_coupling_size_MHz": 1.3, "highest_NQR_line_MHz": 0.382}, "Fe": {"Vzz_1e21_V_per_m2": -2.87, "asymmetry": 0.43}, "Ni": {"Vzz_1e21_V_per_m2": 2.79, "asymmetry": 0.64, "isotope": "61Ni", "quadrupole_coupling_size_MHz": 10.9, "highest_NQR_line_MHz": 5.83}}}, "ground_state": {"method": "r²SCAN", "program": "our DFT code", "energy_above_hull_meV_per_atom": 188, "magnetic_order": "ferromagnetic"}, "notes_on_the_results": {"notes": ["By Löwdin's projections, Mo1's d orbitals hold 5.48 electrons, and dxy + dx²−y² − (dxz + dyz)/2 − dz² is +0.02, with z along the axis of Vzz; Mo2's d orbitals hold 5.48 electrons, and dxy + dx²−y² − (dxz + dyz)/2 − dz² is −0.14, with z along the axis of Vzz. These counts move charge from anions to cations, so they compare only between sites with like neighbours, and to about 0.03 electron. A positive imbalance makes Vzz more positive, but uneven p orbitals, which aren't counted, often outweigh it.", "At Fe and Ni, a coarser mesh of k-points may change the gradient by up to a quarter, or by 0.04 × 10²¹ V/m² where it is small.", "Where the asymmetry is near 1, Vzz's sign and axis say little."]}, "run_times": {"this_property": ["Our DFT code, r²SCAN single point with electric field gradients, 2 runs (6 atoms, spin-polarised): 65 s (2,304 k-points) and 3.8 min (18×18×18 k-mesh) on 16 vCPUs (AMD EPYC).", "Our DFT code, r²SCAN single point (6 atoms, 1,440 k-points, spin-polarised): 33 s on 16 vCPUs (AMD EPYC).", "Together these used 87 vCPU-minutes."]}}